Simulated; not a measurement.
{"formula": "Ba5Mn3O12Cl", "space_group": "P6_3/m", "property": "orbital make-up of the electronic states", "method": {"name": "r²SCAN+U (U = 1.7 eV on Mn), with Löwdin's projections of the states", "program": "our DFT code", "known_error": "In our tests on eleven compounds of Cr to Ni, VASP's U, which acts on other orbitals than our DFT code's, gave the d states 1 to 9 points more of the valence edge, in one made the lowest empty state another band's, and moved the d states' centre up by up to 0.4 eV and the anion's p down by up to 0.6 in the five where those were compared, while another choice of orbitals often changes a share by 10 to 60% of itself."}, "notes": ["Our DFT code projects the states on free atoms' orbitals, made orthogonal by Löwdin's method, and our own script averages over energy, so counts and shares are approximate.", "A shell's centre is the mean energy of the middle 80% of its filled states, over all its element's atoms, and its marks are the means around their 10% and 90% points. Its count includes its share of the bonds, so a formally empty shell has one too.", "What a shell has below the lowest energy that is counted, as in the 2s bands of N, O and F, is left out, so its count can be short.", "Energies are from the valence-band top, and states are counted down to −12 eV, or −17 for Ba 5p. A shell may have gaps between its marks, so its centre is a mean and needn't be a level. Weight in a distant band can pull a mark far out, and the centre too.", "The U lowers the filled states of the shell that it acts on and raises the empty ones, so these figures depend on its size.", "The shares of the highest filled and the lowest empty state are means over any states that are degenerate with them. Those within 0.3 eV can differ, since a flatter band nearby can outweigh that state.", "The rest of the states lies in shells that aren't named, such as most elements' outer s, or in no orbital, as between the atoms. Most metals' empty p shells aren't projected on, so their neighbours' counts and shares take in part of that weight.", "The empty d shell of Ba is projected on for the shares, and not for the counts.", "The d shell of Ba is wide enough to take in part of the neighbours' states, so its weight in the filled states can be too high.", "These states are calculated without spin–orbit coupling, which would split Ba 5p.", "The remaining notes are on the crystal's structure and ground state.", "In our tests on oxides, the gap in r²SCAN with a U missed measured ones by 0.5 eV on average, and was about as often too wide as too narrow.", "r²SCAN+U can choose the wrong magnetic order, or give one to a crystal that really has none."], "caution": "The crystal's structure or ground state is in some doubt; see the notes after the results.", "structure": {"cell": {"a": 10.504, "c": 7.755}, "sites": [["Ba", "4f", "1/3", "2/3", 0.0008], ["Ba", "6h", 0.2585, 0.0116, 0.25], ["Mn", "6h", 0.0348, 0.6298, 0.25], ["Cl", "2b", 0, 0, 0], ["O", "6h", 0.1233, 0.5316, 0.25], ["O", "6h", 0.4785, 0.3282, 0.25], ["O", "12i", 0.0977, 0.7404, 0.0758]], "relaxed_in": "r²SCAN+U (U = 1.7 eV on Mn)", "starting_structure": "a calculated one from the Materials Project"}, "values": {"filled_shells": {"Ba 5p": {"electrons_per_atom": 5.9, "centre_eV": -11.18, "lower_mark_eV": -11.4, "upper_mark_eV": -10.2}, "Mn 3d": {"electrons_per_atom": 4.8, "centre_eV": -4.3, "lower_mark_eV": -5.5, "upper_mark_eV": -0.9}, "Cl 3p": {"electrons_per_atom": 5.8, "centre_eV": -2.78, "lower_mark_eV": -3.4, "upper_mark_eV": -2.1}, "O 2p": {"electrons_per_atom": 5.0, "centre_eV": -2.87, "lower_mark_eV": -4.7, "upper_mark_eV": -1.1}}, "shares_within_0.3_eV_of_the_valence_band_top_percent": {"O 2p": 60, "Mn 3d": 33, "Ba 5d": 3, "the rest": 3}, "shares_within_0.3_eV_of_the_conduction_band_bottom_percent": {"Mn 3d": 49, "O 2p": 41, "Ba 5d": 4, "the rest": 6}, "shares_of_the_highest_filled_state_percent": {"O 2p": 64, "Mn 3d": 31, "Ba 5d": 2, "the rest": 3}, "shares_of_the_lowest_empty_state_percent": {"Mn 3d": 51, "O 2p": 37, "Ba 5d": 5, "the rest": 7}, "other_spins_edge_below_the_valence_band_top_eV": 0.03, "other_spins_edge_above_the_conduction_band_bottom_eV": 0.05, "top_and_bottom_have_opposite_spins": false}, "ground_state": {"method": "r²SCAN+U", "program": "our DFT code", "energy_above_hull_meV_per_atom": 0, "magnetic_order": "ferrimagnetic", "kind_of_order_is_decided_in_this_method": false}, "notes_on_the_results": {"notes": ["The highest energy at which Ba 5p holds most of the states is −10.79 eV, and the next band begins 5.15 eV above that.", "The remaining notes are on the crystal's structure and ground state.", "The magnetic order is undecided, since the lowest states are too close to rank with confidence.", "The electrons with a U may settle in several states, and this is the lowest that a search found in this cell."]}, "run_times": {"this_property": ["Our DFT code, r²SCAN+U single point with density of states, 2 runs (42 atoms, 36 k-points, 252-point k-mesh for the density of states, spin-polarised): 12 to 14 min each on 16 vCPUs (AMD EPYC).", "Of these, the runs added for the analysis of the shells (methods run: r²SCAN+U) used 3.7 vCPU-hours.", "Of these, the runs added for the analysis of the band edges (methods run: r²SCAN+U) used 3.2 vCPU-hours.", "A calculation may also rest on runs that weren't added for it."]}}